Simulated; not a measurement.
{"series": "P in place of the Si on the dangling bonds in a stack of HfO₂/SiO₂ on Si₀.₇₅Ge₀.₂₅(001)", "what_changes": "the site", "about": "These values are gathered from the members' own records, and the series may have further members that aren't given here. A pair of members is compared in the methods that have both. The methods disagree on it if two put it in opposite orders, each by more than any stated margin, and it's otherwise too close to tell if one is within that margin. Signs are counted likewise. A percentage is null where the mean size is within the margin. Agreement between methods doesn't show that they're right.", "quantities": [{"quantity": "the energy that passivation takes up, in eV, with atoms exchanged with their elements and the Fermi level at mid-gap in Si₀.₇₅Ge₀.₂₅", "methods_and_checks": ["Plane-wave PAW DFT, with waves that fade out about a cutoff of 510 eV and end at 561, the one k-point (¼, ¼, ¼) and 0.01 eV of Gaussian smearing. The meta-GGA r²SCAN and the screened hybrid HSE06 each relaxed all the atoms, at a fixed lattice. The learned potential PET-MAD proposed the forms. Each defect is in its lowest held charge, and a group such as OH is whole unless a note says otherwise. A layer's band edges are calculated apart, in the same functional on a k-mesh, and lined up by the potential at its inner atoms. They are the bulk material's, and lack a thin layer's confinement, though a monolayer's are those of the lone sheet. A crystal's have r²SCAN's shift from spin–orbit coupling, which nothing else has, and a glass's lie in the tails of its bands. Against 10 measured activation energies of H₂'s reaction with dangling bonds and of the H's loss, with zero-point terms, HSE06 was 0.35 eV off on average (16% of their size). That missed our marks, but beat predicting no change between like cases. The others' mean misses were: HISS 0.36 eV (17%), r²SCAN 0.39 eV (18%). At the Si and Ge of a channel, its barriers counted from H₂ in the gas were on average 0.33 eV too low (21%), and its energies to free an H atom 0.48 eV too high (18%). Some of the measured barriers count from H₂ dissolved in the oxide, which could move that first error by 0.1 eV (6%) either way. Those are all in Si, SiGe, SiC or SiO₂, and no other material's, passivant's or step's energy was checked. r²SCAN's anharmonic X–H stretches were on average 2.6% from 12 measured ones, some of them on free surfaces. That failed our check, as it did no better between like cases than predicting no change. Against 10 measured levels of dangling bonds at Si and SiC under SiO₂, HSE06 was 0.58 eV off on average (28% of the gap). That failed our check, as it did no better between like cases than predicting no change. On Si its +1/0 levels were on average 0.31 eV too low (28%), and its 0/−1 levels 0.13 eV too high (12%). On SiC those of a C adatom over a second-layer C, which may not be the measured centre, were 2.01 eV too high (62%). Against 46 measured levels of main-group defects in bulk crystals, placed in the middle of such stacks' channels, HSE06 gave a value for 43, and was 0.13 eV off on average (7% of the gap). That missed our marks, but beat predicting no change between like cases. Against 24 measured levels of transition metals placed likewise, HSE06 was 0.18 eV off on average (13% of the gap). That passed our check. Against 9 measured levels in insulators, which are less surely assigned, HSE06 gave a value for 7, and was 0.54 eV off on average (8% of the insulator's calculated gap), mostly too low. That missed our marks, but beat predicting no change between like cases. Against 36 measured valence offsets at insulators, HSE06 was 0.73 eV off on average (36% of their size), mostly too low. That missed our marks, but beat predicting no change between like cases. HSE06's isotropic hyperfine couplings were a median of 22% from 9 measured ones. That missed our marks, but beat predicting no change between like cases. For HfO₂/SiO₂ on Si₀.₇₅Ge₀.₂₅(001), the HSE06 barrier for holes from amorphous HfO₂ into amorphous SiO₂, as a mean over its interfaces, is 0.54 eV (53%) under the median of 2 laboratories' measurements. "], "members": [{"member": "a dangling bond on Si, backed by one Ge, one O and one Si, at H102, 0.6 Å into the Si₀.₇₅Ge₀.₂₅ from interface 1, the upper (001) face of Si₀.₇₅Ge₀.₂₅ under SiO₂", "HSE06": -0.3, "HISS": -0.28, "r²SCAN": -0.2}, {"member": "a dangling bond on Si, backed by two Ge and one O, at H114, 0.4 Å into the Si₀.₇₅Ge₀.₂₅ from interface 4, the lower (001) face of Si₀.₇₅Ge₀.₂₅ under SiO₂", "HSE06": -0.42, "HISS": -0.36, "r²SCAN": -0.3}, {"member": "a dangling bond on Si, backed by two Ge and one Si, at H116, 0.6 Å into the Si₀.₇₅Ge₀.₂₅ from interface 4, the lower (001) face of Si₀.₇₅Ge₀.₂₅ under SiO₂", "HSE06": -1.48, "HISS": -1.48, "r²SCAN": -1.41}, {"member": "a dangling bond on Si, backed by two Si and one Ge, at H104, 0.5 Å into the Si₀.₇₅Ge₀.₂₅ from interface 1, the upper (001) face of Si₀.₇₅Ge₀.₂₅ under SiO₂", "HSE06": -1.26, "HISS": -1.26, "r²SCAN": -1.21}], "agreement": {"margin": 0.05, "all methods": {"on_each_member's_sign": {"agree": 4, "disagree": 0}, "on_each_pair's_order": {"agree": 6, "disagree": 0}}, "HISS against HSE06": {"on_each_member's_sign": {"agree": 4, "disagree": 0}, "on_each_pair's_order": {"agree": 6, "disagree": 0}, "mean_difference": 0.02, "mean_absolute_difference_as_percent_of_the_mean_size": 2.3, "mean_absolute_difference_in_changes_between_members_as_percent_of_their_mean_size": 4.6}, "r²SCAN against HSE06": {"on_each_member's_sign": {"agree": 4, "disagree": 0}, "on_each_pair's_order": {"agree": 6, "disagree": 0}, "mean_difference": 0.085, "mean_absolute_difference_as_percent_of_the_mean_size": 9.8, "mean_absolute_difference_in_changes_between_members_as_percent_of_their_mean_size": 5.5}}}]}